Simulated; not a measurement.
{"formula": "TbFe6Ge6", "space_group": "Cmcm", "property": "electric field gradients and quadrupole couplings", "method": {"name": "r²SCAN", "program": "our DFT code", "known_error": "In our tests on 74 crystals, none a known magnet or with a U, 83 quadrupole couplings lay typically 10% from the measured ones, but small ones can be far off, and in four salts with nearly degenerate d orbitals Fe's Mössbauer splittings were mostly 1.6 to 3 times too large."}, "notes": ["The gradients are for atoms at rest. Vzz is the tensor's principal value of largest size. A coupling is the size of eQVzz/h, for the isotope's tabulated quadrupole moment Q (Stone, IAEA, INDC(NDS)-0833, 2021). A site's number counts its element's sites in the structure's order.", "The gradients are those of the magnetic state, whose order, uneven filling of the orbitals or slight distortion can give a site a gradient or an asymmetry that the structure's symmetry forbids. Where it makes a site's atoms differ, the largest is given. An NQR line leaves out the hyperfine field of that order, which would split it.", "In our tests on five metals of lanthanides with 4f in the core, each relaxed in both codes, our DFT code's and VASP's gradients at atoms other than the lanthanide and Pt differed by up to a quarter, and small ones and their asymmetries by more.", "Any hyperfine field from the 4f moments of Tb is left out.", "The remaining notes are on the crystal's structure and ground state.", "Tb is calculated as trivalent, with its 4f electrons held in the core, so their moment and levels are left out. Its PAW file is pslibrary's, regenerated with an added f projector that was set by agreement with VASP.", "r²SCAN puts the magnetic metals Cr, Fe and Co too low in energy beside many of their compounds, so one that has been made can seem unstable, most of all where that element is among its competing phases.", "r²SCAN can give a metal moments that are too large, or that the real one lacks, and can choose the wrong order."], "caution": "Some of these results are doubtful; see the notes after them.", "values": {"sites": {"Tb": {"Vzz_1e21_V_per_m2": null}, "Fe1": {"Vzz_1e21_V_per_m2": 3.01, "asymmetry": 0.62}, "Fe2": {"Vzz_1e21_V_per_m2": 2.9, "asymmetry": 0.89}, "Fe3": {"Vzz_1e21_V_per_m2": -2.97, "asymmetry": 1.0}, "Ge1": {"Vzz_1e21_V_per_m2": -14.1, "asymmetry": 0.85, "Vzz_axis": "along a", "isotope": "73Ge", "quadrupole_coupling_size_MHz": 66.6, "highest_NQR_line_MHz": 10.4}, "Ge2": {"Vzz_1e21_V_per_m2": -15.8, "asymmetry": 0.13, "Vzz_axis": "along a", "isotope": "73Ge", "quadrupole_coupling_size_MHz": 74.7, "highest_NQR_line_MHz": 12.4}, "Ge3": {"Vzz_1e21_V_per_m2": 11.2, "asymmetry": 0.99, "isotope": "73Ge", "quadrupole_coupling_size_MHz": 53.2, "highest_NQR_line_MHz": 8.13}, "Ge4": {"Vzz_1e21_V_per_m2": -9.12, "asymmetry": 0.05, "Vzz_axis": "along a", "isotope": "73Ge", "quadrupole_coupling_size_MHz": 43.2, "highest_NQR_line_MHz": 7.2}, "Ge5": {"Vzz_1e21_V_per_m2": -6.23, "asymmetry": 0.05, "Vzz_axis": "along a (towards a neighbouring Ge)", "isotope": "73Ge", "quadrupole_coupling_size_MHz": 29.5, "highest_NQR_line_MHz": 4.92}}}, "structure": {"cell": {"a": 8.178, "b": 17.703, "c": 5.129}, "sites": [["Tb", "4c", 0, 0.1275, 0.25], ["Fe", "8d", 0.25, 0.25, 0], ["Fe", "8e", 0.2499, 0, 0], ["Fe", "8g", 0.2495, 0.3751, 0.25], ["Ge", "4c", 0, 0.2955, 0.25], ["Ge", "4c", 0, 0.46, 0.25], ["Ge", "4c", 0, 0.7895, 0.25], ["Ge", "4c", 0, 0.9579, 0.25], ["Ge", "8g", 0.1535, 0.6247, 0.25]], "relaxed_in": "r²SCAN", "starting_structure": "a measured one from the Crystallography Open Database"}, "ground_state": {"method": "r²SCAN", "program": "our DFT code", "energy_above_hull_meV_per_atom": 2, "magnetic_order_without_4f_moments": "antiferromagnetic"}, "notes_on_the_results": {"notes": ["In 10²¹ V/m², Vzz comes out as −2.53 (asymmetry 0.74) at Tb. That isn't given as a value, since the 4f electrons are frozen as a round shell, which leaves out their own gradient.", "By Löwdin's projections, Ge1's p orbital along the axis of Vzz holds 1.19 electrons, and the two across it 0.90 each on average; Ge2's p orbital along the axis of Vzz holds 1.19 electrons, and the two across it 0.86 each on average; Ge3's p orbital along the axis of Vzz holds 0.88 electrons, and the two across it 1.10 each on average. These counts move charge from anions to cations, so they compare only between sites with like neighbours, and to about 0.03 electron. In our tests such counts followed large changes of a gradient, but not always those of about 10%.", "At Fe1, Fe2 and Fe3, a coarser mesh of k-points may change the gradient by up to a quarter, or by 0.04 × 10²¹ V/m² where it is small.", "Where the asymmetry is near 1, Vzz's sign and axis say little."]}, "run_times": {"this_property": ["Our DFT code, r²SCAN single point with electric field gradients, 2 runs (52 atoms, spin-polarised): 6.4 min (80 k-points) and 16 min (140 k-points) on 16 vCPUs (AMD EPYC).", "Our DFT code, r²SCAN single point (52 atoms, 112 k-points, spin-polarised): 12 min on 16 vCPUs (AMD EPYC).", "Together these used 9.0 vCPU-hours."]}}